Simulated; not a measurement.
{"formula": "CeCoSb3", "space_group": "Pbcm", "property": "a calculation that gave no result", "of": {"calculation": "relaxation and ground state"}, "method": {"name": "r²SCAN", "program": "dft"}, "structure": {"cell": {"a": 12.792, "b": 6.175, "c": 12.116}, "sites": [["Ce", "4c", 0.2014, 0.25, 0], ["Ce", "4d", 0.1979, 0.7261, 0.25], ["Co", "8e", 0.4038, 0.5401, 0.6355], ["Sb", "4c", 0.4724, 0.25, 0], ["Sb", "4c", 0.7181, 0.25, 0], ["Sb", "4d", 0.2876, 0.2306, 0.25], ["Sb", "4d", 0.4447, 0.613, 0.25], ["Sb", "8e", 0.0025, 0.5134, 0.6244]], "relaxed_in": null, "starting_structure": "a calculated one from the Materials Project"}, "notes_on_the_results": {"notes": ["It was stopped before it finished."]}, "run_times": {"relaxation_and_ground_state": ["The learned potential PET-OMat, first guess at the structure, which DFT may not use (40 atoms): 9 s on 4 vCPUs (Intel Xeon).", "r²SCAN single point, 13 runs (spin-polarised): from 9.5 min (40 atoms, 60 k-points, light settings) to 2.7 h (80 atoms, 30 k-points, light settings) on 16 vCPUs (Intel Xeon), summing to 10 h.", "r²SCAN single point, 17 runs (spin-polarised, light settings): from 35 min (40 atoms, 60 k-points) to 1.8 h (80 atoms, 30 k-points) on 32 vCPUs, summing to 21 h.", "r²SCAN relaxation, with its SCF unconverged (40 atoms, 54 k-points, spin-polarised): 20 min on 16 vCPUs (Intel Xeon).", "r²SCAN relaxation (40 atoms, 54 k-points, spin-polarised, 6 steps): 2.4 h on 32 vCPUs (Intel Xeon).", "r²SCAN relaxation (40 atoms, 108 k-points, spin-polarised, 5 steps): 78 min on 16 vCPUs (Intel Xeon).", "r²SCAN single point, with its SCF unconverged, 24 runs (spin-polarised, light settings): from 28 min (40 atoms, 72 k-points) to 73 min (40 atoms, 60 k-points) on 16 vCPUs, summing to 19 h.", "r²SCAN single point, 10 runs (40 atoms, 60 k-points, light settings): from 64 s to 19 min (spin-polarised) on 16 vCPUs, summing to 99 min.", "Together these used 1286 vCPU-hours."]}}